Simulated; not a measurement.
{"formula": "Sr7H12Br2", "space_group": "P-6", "property": "spin–orbit splittings at the band edges", "method": {"name": "r²SCAN with spin–orbit coupling", "program": "dft", "known_error": "In our tests on 11 semiconductors with no atom heavier than tellurium, r²SCAN's split-off energies were typically 5% under the measured ones (in Carrier and Wei, arXiv:cond-mat/0403409), while its gaps are usually too narrow, and its spin splittings have had only one test against measurement (Sakano et al., arXiv:1205.3005)."}, "notes": ["The bands, and so the gap, were made self-consistent with spin–orbit coupling, with no atom moved.", "The remaining notes are on the crystal's structure and ground state.", "The gap in r²SCAN is typically 20 to 30% too narrow, by our tests."], "structure": {"cell": {"a": 10.047, "c": 4.003}, "sites": [["Sr", "1a", 0, 0, 0], ["Sr", "3j", 0.4079, 0.1001, 0], ["Sr", "3k", 0.1098, 0.7169, 0.5], ["H", "3j", 0.121, 0.2746, 0], ["H", "3j", 0.4236, 0.3622, 0], ["H", "3k", 0.0501, 0.4396, 0.5], ["H", "3k", 0.2135, 0.1088, 0.5], ["Br", "1c", "1/3", "2/3", 0], ["Br", "1f", "2/3", "1/3", 0.5]], "relaxed_in": "r²SCAN", "starting_structure": "a calculated one from the Materials Project"}, "values": {"r²SCAN_gap_without_the_coupling_eV": 4.27, "r²SCAN_gap_with_the_coupling_eV": 4.24, "valence_top_at": "Γ", "conduction_bottom_at": "H", "valence_spin_splitting_meV": 0, "valence_spin_splitting_coefficient_α_eV_Å": "under 0.05", "conduction_spin_splitting_meV": 17}, "ground_state": {"method": "r²SCAN", "program": "dft", "energy_above_hull_meV_per_atom": 0, "magnetic_order": "none"}, "notes_on_the_results": {"notes": ["Without the coupling, neither edge is a threefold level that lies clear of the other bands, so no split-off energy is given.", "Spins at the valence edge: the band's two branches lie within 1 meV of each other. Near Γ they have no splitting that is linear in k, or one with a coefficient under 0.05 eV Å.", "Spins at the conduction edge: the band's two branches lie 17 meV apart, with their spins along [0 0 1]. The edge is a valley away from the k-points at which time reversal makes them meet, so it has no linear coefficient. Of such points the band comes nearest to the edge at L, 41 meV higher, near which its branches part by 2αk, with α of 0.08 eV Å roughly along [1 3 0] and next to nothing across it."]}, "run_times": {"this_property": ["r²SCAN+SOC single point with band energies (21 atoms, 54 k-points, with a search for the band edges over many further k-points): 24 s on 16 vCPUs (AMD EPYC)."]}}